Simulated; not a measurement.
{"formula": "RbAgCeBr5", "space_group": "C2/c", "property": "Bader charges", "method": {"name": "r²SCAN+U (U = 1 eV on Ce), with Bader's analysis of the density", "program": "our DFT code", "known_error": "In our tests on over 100 crystals, our DFT code's and VASP's mean charges of an element differed by 0.01 e in the median, and by about 0.3 e at most, in perchlorates, where our DFT code's match a calculation with all the electrons."}, "notes": ["A Bader charge is not an oxidation state: in a salt it's usually smaller, and in an alloy it also counts how the atoms share the space.", "Our own script averages the atoms' charges, and gives any maximum of the density on a bond between two like atoms of a non-metal or metalloid to those atoms.", "The remaining notes are on the crystal's structure and ground state.", "In our tests on UO₂, CeO₂ and CeF₃, the gap in r²SCAN+U was about 1 to 3 eV too narrow (against the measured gaps in Chen and Kaltsoyannis, J. Phys. Chem. C 126, 11426, 2022; Lukens et al., Chemical Science, 2023; and Itoh et al., Journal of Luminescence, 2009).", "r²SCAN+U can choose the wrong magnetic order, or give one to a crystal that really has none."], "caution": "The crystal's structure or ground state is in some doubt; see the notes after the results.", "structure": {"cell": {"a": 9.41, "b": 12.956, "c": 10.818, "beta": 110.87}, "sites": [["Rb", "4e", 0, 0.3583, 0.25], ["Ag", "4e", 0, 0.6848, 0.25], ["Ce", "4a", 0, 0, 0], ["Br", "4e", 0, 0.0886, 0.25], ["Br", "8f", 0.1216, 0.2009, 0.6063], ["Br", "8f", 0.1877, 0.4337, 0.9489]], "relaxed_in": "r²SCAN+U (U = 1 eV on Ce)", "starting_structure": "a calculated one from the Alexandria database"}, "values": {"mean_charges_e": {"Rb": 0.88, "Ag": 0.51, "Ce": 2.0, "Br": -0.68}, "mean_basin_volumes_Å3": {"Rb": 31.2, "Ag": 25.2, "Ce": 21.2, "Br": 43.3}}, "ground_state": {"method": "r²SCAN+U", "program": "our DFT code", "energy_above_hull_meV_per_atom": 45, "magnetic_order": "ferromagnetic", "kind_of_order_is_decided_in_this_method": false}, "notes_on_the_results": {"notes": ["The basins leave out 4% of the cell, where the density is under 0.001 electrons per bohr³.", "The remaining notes are on the crystal's structure and ground state.", "The magnetic order is undecided, since the lowest states are too close to rank with confidence.", "The gap depends on the order: in r²SCAN+U and on the same k-points, another state, with opposed spins and no net moment, has a gap that is 0.05 eV wider."]}, "run_times": {"this_property": ["Our DFT code, r²SCAN+U single point with Bader charges (16 atoms, 96 k-points, spin-polarised): 60 s on 16 vCPUs (AMD EPYC)."]}}